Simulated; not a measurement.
{"formula": "BiHfTaO6", "space_group": "P-31c", "property": "dielectric response", "method": {"name": "r²SCAN perturbation theory, at 0 K", "program": "dft", "known_error": "In our tests of r²SCAN on salts of Pb or Bi, without spin–orbit coupling, the static permittivity was typically 17% from the measured one and up to 68% (12 crystals), and no electronic permittivity under 10 was compared with a measurement."}, "notes": ["The indices and the reflectance, at normal incidence, hold well below the gap and above the vibrations, and the polarisability is by Clausius and Mossotti's relation. A single permittivity is a mean over directions, and the single index and the reflectance follow from the mean electronic permittivity. The principal indices are listed lowest first, and the birefringence is their spread.", "Tensors have x along a and y in the plane of a and b, and a Born tensor is that of the atom at its site's listed position, with a row for each direction of the field.", "The listed frequencies are harmonic, at Γ and transverse, with each degenerate set given once. Stability away from Γ wasn't calculated.", "The remaining notes are on the crystal's structure and ground state.", "With spin–orbit coupling a gap in r²SCAN is usually too narrow, so it needn't be nearer the real one than the gap without."], "structure": {"cell": {"a": 5.396, "c": 9.802}, "sites": [["Bi", "2b", 0, 0, 0], ["Hf", "2c", "1/3", "2/3", 0.25], ["Ta", "2d", "2/3", "1/3", 0.25], ["O", "12i", 0.0123, 0.3704, 0.6392]], "relaxed_in": "r²SCAN", "starting_structure": "a calculated one from the Alexandria database"}, "values": {"static_permittivity": 102, "electronic_permittivity": 5.17, "ionic_permittivity": 97.3, "refractive_index": 2.27, "principal_refractive_indices": [2.216, 2.303, 2.303], "birefringence": 0.087, "reflectance_below_the_gap": 0.151, "electronic_polarisability_Å3_per_formula_unit": 17.2, "static_permittivity_tensor": [[95.1, 0, 0], [0, 95.1, 0], [0, 0, 117]], "electronic_permittivity_tensor": [[5.3, 0, 0], [0, 5.3, 0], [0, 0, 4.91]], "born_charges_e": [{"site": "Bi", "mean": 5.35, "tensor": [[5.13, -0.28, 0], [0.28, 5.13, 0], [0, 0, 5.77]]}, {"site": "Hf", "mean": 5.23, "tensor": [[5.95, 0, 0], [0, 5.95, 0], [0, 0, 3.79]]}, {"site": "Ta", "mean": 7.01, "tensor": [[7.62, 0, 0], [0, 7.62, 0], [0, 0, 5.79]]}, {"site": "O", "mean": -2.93, "tensor": [[-3.03, -0.36, 0.55], [-0.37, -3.21, -1.62], [0.48, -1.56, -2.56]]}], "infrared_active_frequencies_cm-1": [49, 57, 76, 94, 167, 172, 233, 250, 359, 368, 448, 461, 496, 526], "permittivity_that_each_adds": [27.2, 22.7, 22.3, 6.12, 1.51, 0.01, 7.28, 4.8, 2.09, 2.58, 0.6, 0.03, 0.04, 0.0], "other_optical_frequencies_cm-1": [65, 81, 103, 140, 205, 258, 274, 281, 296, 347, 432, 447, 487, 528, 590, 651, 655, 658, 728, 730], "highest_polar_longitudinal_frequency_cm-1": 676}, "ground_state": {"method": "r²SCAN", "program": "dft", "energy_above_hull_meV_per_atom": 70, "magnetic_order": "none"}, "notes_on_the_results": {"notes": ["Of the 97.3 that the ions add to the mean permittivity, 27.2 comes from the vibration at 49 cm⁻¹ (kinetic energy 53% Hf, 23% Bi, 13% Ta and 11% O), 22.7 from that at 57 cm⁻¹ (88% Bi) and 22.3 from that at 76 cm⁻¹ (72% Bi and 14% O). The polar vibrations' mean frequency, weighted by what each adds and taken over inverse squares, is 65 cm⁻¹.", "The lowest optical vibration's kinetic energy is 53% Hf, 23% Bi, 13% Ta and 11% O, and the highest one's 100% O.", "The structure's symmetry forbids piezoelectricity.", "The remaining notes are on the crystal's structure and ground state.", "Without spin–orbit coupling, a wide gap in r²SCAN of an oxide of Bi is typically within about 10% of the measured edge of absorption."]}, "run_times": {"this_property": ["r²SCAN DFPT Γ-point phonons, permittivity and Born charges with their ground state (18 atoms, 48 k-points, further k-points of its own for the field's response): 37 s on 16 vCPUs (AMD EPYC).", "r²SCAN DFPT Γ-point phonons with their ground state (18 atoms, 196 k-points): 2.5 min on 16 vCPUs (Intel Xeon).", "Together these used 49 vCPU-minutes."]}}